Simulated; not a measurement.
{"formula": "C18H38Cl4CrO4Zn2", "space_group": "P-1", "property": "refractive index and optical absorption", "method": {"name": "r²SCAN+rVV10 by independent particles, moved to HSE06's gap, without excitons, local fields, phonons or spin–orbit coupling", "program": "dft", "known_error": "We have no test on magnets, and in our tests on 54 other crystals with direct gaps over 1.2 eV, it missed the refractive index measured below the gap by 3% on average."}, "notes": ["The onsets share the error of HSE06's gap. In our tests on 44 magnetic insulators of 3d metals, HSE06 missed the measured gap, mostly an edge of absorption, by 0.7 eV on average, and was usually too wide.", "Coordinates of k are in the reciprocal axes of the conventional cell.", "The remaining notes are on the crystal's structure and ground state.", "Without a U, the gap in r²SCAN+rVV10 of a compound with moments on an open d shell can be several times too narrow.", "r²SCAN+rVV10 can choose the wrong magnetic order, or give one to a crystal that really has none."], "caution": "Some of these results are doubtful; see the notes after them.", "structure": {"cell": {"a": 7.568, "b": 8.896, "c": 10.517, "alpha": 68.45, "beta": 70.27, "gamma": 77.24}, "sites": [["Cr", "1a", 0, 0, 0], ["Zn", "2i", 0.1277, 0.9234, 0.303], ["H", "2i", 0.0226, 0.5976, 0.2239], ["H", "2i", 0.053, 0.6286, 0.0401], ["H", "2i", 0.0325, 0.7656, 0.5721], ["H", "2i", 0.1015, 0.6297, 0.4711], ["H", "2i", 0.1554, 0.3158, 0.1704], ["H", "2i", 0.1828, 0.5929, 0.756], ["H", "2i", 0.2732, 0.718, 0.4918], ["H", "2i", 0.2566, 0.4562, 0.9044], ["H", "2i", 0.2665, 0.0522, 0.4837], ["H", "2i", 0.2569, 0.3448, 0.3963], ["H", "2i", 0.2878, 0.1779, 0.6821], ["H", "2i", 0.3728, 0.439, 0.6049], ["H", "2i", 0.3535, 0.2305, 0.0574], ["H", "2i", 0.3957, 0.4773, 0.1415], ["H", "2i", 0.4138, 0.1102, 0.8128], ["H", "2i", 0.4251, 0.6891, 0.8677], ["H", "2i", 0.5027, 0.0301, 0.3727], ["H", "2i", 0.5102, 0.3758, 0.7259], ["H", "2i", 0.5026, 0.2944, 0.3802], ["C", "2i", 0.0498, 0.3688, 0.8588], ["C", "2i", 0.1321, 0.7413, 0.477], ["C", "2i", 0.2152, 0.4648, 0.8119], ["C", "2i", 0.2999, 0.2553, 0.1586], ["C", "2i", 0.3146, 0.2059, 0.7663], ["C", "2i", 0.3706, 0.378, 0.7163], ["C", "2i", 0.3659, 0.1041, 0.3805], ["C", "2i", 0.3876, 0.2817, 0.3455], ["C", "2i", 0.4273, 0.3455, 0.183], ["O", "2i", 0.1379, 0.2031, 0.8797], ["O", "2i", 0.2941, 0.0992, 0.2702], ["Cl", "2i", 0.1158, 0.8978, 0.7703], ["Cl", "2i", 0.2772, 0.8682, 0.0825]], "relaxed_in": "r²SCAN+rVV10", "starting_structure": "a measured one from the Crystallography Open Database"}, "values": {"refractive_index_at_long_wavelengths": 1.59, "electronic_permittivity": 2.52, "refractive_index_at_589_nm": 1.6, "refractive_index_at_589_nm_by_polarisation": {"at 39° from a": 1.58, "at 47° from c": 1.6, "at 46° from c": 1.62}, "birefringence_at_long_wavelengths": 0.043, "birefringence_at_589_nm": 0.046, "abbe_number": 68, "onset_of_direct_absorption_at_1_per_μm_eV": 6.27, "onset_above_band_gap_eV": 2.63, "onset_of_direct_absorption_at_10_per_μm_eV": 7.64, "direct_absorption_at_589_nm_per_μm": 0, "efficiency_of_an_ideal_solar_cell_0.5_μm_thick_by_direct_absorption_percent": 0.0}, "ground_state": {"method": "r²SCAN+rVV10", "program": "dft", "energy_above_hull_meV_per_atom": 153, "magnetic_order": "ferromagnetic", "kind_of_order_is_decided_in_this_method": false}, "notes_on_the_results": {"notes": ["Every transition is moved up by 2.29 eV, which makes the least direct gap 3.65 eV, as in HSE06. That is also its band gap, to within 0.02 eV.", "The transition across r²SCAN+rVV10's least direct gap, at the zone-boundary point k = (0.5, 0, 0.5), is forbidden or nearly so: its Kane energy 2|p|²/m is under 0.01 eV. No transition at that point up to 3.0 eV higher has a mean Kane energy of 1 eV.", "Direct absorption that is under 1 per μm, but can still matter in a thick piece, begins at the least direct gap of 3.65 eV.", "Some polarisation reaches 1 per μm at 5.34 eV, and each has done so by 7.49 eV. But they don't all reach it at once until 7.74 eV.", "Up to 11 eV, the mean ε₂, smoothed by 0.1 eV, has a peak of 0.70 at 8.0 eV.", "The shift exceeds the gap that it corrects, so the strength of the absorption near the edge is uncertain. Where that absorption is strong, the index is uncertain too, even at long wavelengths. In a magnet one shift for all transitions is crude, and those within an ion's own shell, which colour many such crystals, are missing.", "The remaining notes are on the crystal's structure and ground state.", "Its volume ends 7% smaller than in the measured structure from which it began. The calculation leaves out thermal and zero-point expansion.", "The magnetic order is undecided, since the lowest states are too close to rank with confidence. The spins lie 7.6 Å or more apart and hardly couple, so they would be paramagnetic at all but the lowest temperatures."]}, "run_times": {"this_property": ["HSE06 single point with band energies (67 atoms, 12 k-points, bands at 7 k-points, spin-polarised): 2.0 min on 32 vCPUs (Intel Xeon).", "r²SCAN+rVV10 single point with independent-particle optics (67 atoms, 90 k-points, 262 bands, k·p interpolation between the k-points, spin-polarised): 2.6 min on 16 vCPUs (AMD EPYC).", "r²SCAN+rVV10 single point with independent-particle optics (67 atoms, 90 k-points, 1 k-point for the optics, 84 empty bands, spin-polarised): 83 s on 16 vCPUs (AMD EPYC).", "Together these used 2.2 vCPU-hours."]}}